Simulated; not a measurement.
{"formula": "Sc2RuZn2", "space_group": "I4/mmm", "property": "electric field gradients and quadrupole couplings", "method": {"name": "r²SCAN", "program": "dft", "known_error": "In our tests on 74 crystals, 83 quadrupole couplings of various elements lay typically 10% from the measured ones, and within 25% four times in five, though small ones can be far off."}, "notes": ["The gradients are for atoms at rest. Vzz is the tensor's principal value of largest size. A coupling is the size of eQVzz/h, for the isotope's tabulated quadrupole moment Q (Stone, IAEA, INDC(NDS)-0833, 2021)."], "caution": "Some of these results are doubtful; see the notes after them.", "values": {"sites": {"Sc": {"Vzz_1e21_V_per_m2": 0.52, "asymmetry": 0.0, "Vzz_axis": "along c (towards a neighbouring Sc)", "isotope": "45Sc", "quadrupole_coupling_size_MHz": 2.74, "highest_NQR_line_MHz": 0.587}, "Ru": {"Vzz_1e21_V_per_m2": 9.31, "asymmetry": 0.0, "isotope": "101Ru", "quadrupole_coupling_size_MHz": 104, "highest_NQR_line_MHz": 31.1}, "Zn": {"Vzz_1e21_V_per_m2": -1.98, "asymmetry": 0.0, "isotope": "67Zn", "quadrupole_coupling_size_MHz": 5.84, "highest_NQR_line_MHz": 1.75}}}, "structure": {"cell": {"a": 3.229, "c": 16.26}, "sites": [["Sc", "4e", 0, 0, 0.4066], ["Ru", "2a", 0, 0, 0], ["Zn", "4e", 0, 0, 0.2103]], "relaxed_in": "r²SCAN", "starting_structure": "a calculated one, made by putting other elements into a structure from the Materials Project or the Crystallography Open Database and relaxing it with the learned potential PET-OMat"}, "ground_state": {"method": "r²SCAN", "program": "dft", "energy_above_hull_meV_per_atom": 44, "magnetic_order": "none"}, "notes_on_the_results": {"notes": ["At Ru and Zn, a coarser mesh of k-points may change the gradient by up to a quarter, or by 0.04 × 10²¹ V/m² where it is small."]}, "run_times": {"this_property": ["r²SCAN single point with electric field gradients (5 atoms, 5,400 k-points): 10 s on 16 vCPUs (AMD EPYC).", "r²SCAN single point with electric field gradients (5 atoms, 2,304 k-points): 18 s on 4 vCPUs (AMD EPYC).", "Together these used 3.9 vCPU-minutes."]}}